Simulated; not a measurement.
{"formula": "AgZrF5", "space_group": "Immm", "property": "Seebeck coefficient against doping and temperature", "of": {"carriers": "holes"}, "method": {"name": "Boltzmann equation at a constant relaxation time, on r²SCAN's bands with spin–orbit coupling", "program": "The DFT code and BoltzTraP2 26.3.1", "known_error": "In our only tests with gaps over 1 eV in r²SCAN, on three oxides and TiCoSb, whose gaps reach 2.2 eV, it fell short of all 14 measured coefficients, typically by a third."}, "notes": ["BoltzTraP2 interpolated the bands from 180 k-points that symmetry leaves distinct, and misses further points near the edges by about 2 meV.", "Each mass is that of one parabolic band with as many holes and the same conductivity or Seebeck coefficient.", "While one sign of carrier conducts, the coefficient depends on how the relaxation time changes with energy, and not on its length. The second set of values has scattering in proportion to the density of states, which in doped crystals missed measurements by more, nearly always falling short, and sometimes had the wrong sign.", "Doping only moves the Fermi level in the static crystal's bands, which is crude at 10²¹ per cm³. Phonon drag and polarons are left out, and whether the crystal can be so doped or so heated isn't calculated.", "The remaining notes are on the crystal's structure and ground state.", "r²SCAN puts Cu's and Ag's filled d levels too high, so such a compound's gap is typically 1 to 2 eV too narrow, and can close."], "caution": "Some of these results are doubtful; see the notes after them.", "values": {"net_doping_per_cm3": [1e+18, 1e+19, 1e+20, 1e+21], "seebeck_coefficient_microvolt_per_K": {"300 K": [758, 560, 363, 172], "600 K": [809, 611, 412, 212], "900 K": [824, 626, 427, 226]}, "seebeck_coefficient_with_scattering_by_density_of_states_microvolt_per_K": {"300 K": [704, 506, 310, 134], "600 K": [783, 584, 386, 191], "900 K": [812, 614, 415, 216]}, "seebeck_coefficient_by_axis_microvolt_per_K": {"a": {"300 K": [731, 532, 334, 141], "600 K": [786, 587, 389, 190], "900 K": [824, 626, 428, 230]}, "b": {"300 K": [737, 539, 345, 188], "600 K": [831, 632, 435, 239], "900 K": [854, 656, 457, 258]}, "c": {"300 K": [763, 564, 367, 176], "600 K": [811, 612, 414, 213], "900 K": [823, 625, 426, 224]}}, "conductivity_over_relaxation_time_1e18_per_ohm_m_s": {"300 K": [0.0082, 0.082, 0.81, 7.6], "600 K": [0.0061, 0.061, 0.6, 5.7], "900 K": [0.0046, 0.046, 0.45, 4.3]}, "conductivity_over_relaxation_time_by_axis_1e18_per_ohm_m_s": {"a": {"300 K": [0.0028, 0.028, 0.27, 2.3], "600 K": [0.0016, 0.016, 0.16, 1.4], "900 K": [0.0012, 0.012, 0.11, 1.1]}, "b": {"300 K": [0.00068, 0.0068, 0.066, 0.54], "600 K": [0.00053, 0.0053, 0.052, 0.51], "900 K": [0.00045, 0.0045, 0.045, 0.43]}, "c": {"300 K": [0.021, 0.21, 2.1, 20], "600 K": [0.016, 0.16, 1.6, 15], "900 K": [0.012, 0.12, 1.2, 11]}}, "fermi_level_below_the_valence_band_top_eV": {"300 K": [-0.17, -0.11, -0.05, 0.03], "600 K": [-0.39, -0.27, -0.15, -0.02], "900 K": [-0.63, -0.45, -0.27, -0.08]}, "conductivity_mass_in_electron_masses": {"300 K": [3.5, 3.5, 3.5, 3.7], "600 K": [4.6, 4.6, 4.7, 4.9], "900 K": [6.2, 6.2, 6.2, 6.6]}, "seebeck_mass_in_electron_masses": {"300 K": [7.8, 7.8, 7.8, 7.5], "600 K": [5.8, 5.8, 5.7, 5.3], "900 K": [4.3, 4.3, 4.3, 4.0]}, "highest_power_factor_over_relaxation_time_1e10_W_per_m_K2_s": {"300 K": 23, "600 K": 26, "900 K": 22}, "doping_at_that_power_factor_per_cm3": {"300 K": 1e+21, "600 K": 1e+21, "900 K": 1e+21}, "seebeck_coefficient_at_that_power_factor_microvolt_per_K": {"300 K": 172, "600 K": 212, "900 K": 226}, "gap_of_these_bands_eV": 3.38}, "structure": {"cell": {"a": 4.164, "b": 6.968, "c": 8.608}, "sites": [["Ag", "2a", 0, 0, 0], ["Zr", "2c", 0.5, 0.5, 0], ["F", "2d", 0.5, 0, 0.5], ["F", "4h", 0, 0.2859, 0.5], ["F", "4i", 0, 0, 0.2701]], "relaxed_in": "r²SCAN", "starting_structure": "a calculated one from the Alexandria database"}, "ground_state": {"method": "r²SCAN", "program": "dft", "energy_above_hull_meV_per_atom": 90, "magnetic_order": "none"}, "notes_on_the_results": {"notes": ["The bands have a gap of 3.38 eV, against a gap of 3.44 eV without spin–orbit coupling.", "Within 0.3 eV of their top, the valence bands have maxima at the zone-boundary point k = (0.5, 0, 0.5) (2 valleys). Here k is in the reciprocal axes of the conventional cell. Valleys with a barrier of under 15 meV between them count as one.", "The values without an axis are for grains of all orientations side by side. It can conduct under 5% as well along b as it does at best, so the coefficient there is of little use.", "The highest power factor is sought among the dopings of 10¹⁷ to 10²¹ per cm³ that give the coefficient the carriers' own sign, and leave the Fermi level within 0.5 eV of the gap. At 300, 600 and 900 K it is still rising at one of those limits.", "The remaining notes are on the crystal's structure and ground state.", "The crystal's relaxation began in space group C2/c with 14 atoms in the primitive cell, and ended within 0.03 Å of the higher symmetry of space group Immm."]}, "run_times": {"this_property": ["r²SCAN+SOC single point with band energies, 2 runs (7 atoms, 80 k-points): 9 s (bands at 71 k-points) and 16 s (bands at 145 k-points) on 16 vCPUs (AMD EPYC).", "r²SCAN+SOC single point with band energies (7 atoms, 80 k-points, bands at 4 k-points): 13 s on 4 vCPUs (Intel Xeon).", "BoltzTraP2, band interpolation and Boltzmann transport (7 atoms, 7 bands, 180 irreducible k-points): 6 s on 4 vCPUs (AMD EPYC).", "BoltzTraP2, band interpolation and search for valleys (7 atoms, 7 bands, 180 irreducible k-points): 3 s on 4 vCPUs (AMD EPYC).", "Together these used 8.1 vCPU-minutes."]}}